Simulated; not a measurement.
{"formula": "PbTcO4Br", "space_group": "C2/m", "property": "spin–orbit splittings at the band edges", "method": {"name": "r²SCAN with spin–orbit coupling", "program": "dft", "known_error": "In our tests on 11 semiconductors with no atom heavier than tellurium, r²SCAN's split-off energies were typically 5% under the measured ones (in Carrier and Wei, arXiv:cond-mat/0403409), while its gaps are usually too narrow, and its spin splittings have had only one test against measurement (Sakano et al., arXiv:1205.3005)."}, "notes": ["The bands, and so the gap, were made self-consistent with spin–orbit coupling, with no atom moved.", "The crystal has an inversion, which with time reversal keeps every level twofold, so no band's spins are split.", "Coordinates of k are in the reciprocal axes of the conventional cell.", "The remaining notes are on the crystal's structure and ground state.", "The gap in r²SCAN+rVV10 is typically 20 to 30% too narrow, by our tests."], "structure": {"cell": {"a": 10.79, "b": 7.715, "c": 7.261, "beta": 104.55}, "sites": [["Pb", "4i", 0.2057, 0, 0.1272], ["Tc", "4i", 0.3657, 0, 0.7338], ["O", "4i", 0.28, 0, 0.5018], ["O", "4i", 0.4755, 0, 0.2562], ["O", "8j", 0.1714, 0.3216, 0.1461], ["Br", "4i", 0.0273, 0, 0.7515]], "relaxed_in": "r²SCAN+rVV10", "starting_structure": "a calculated one from the Alexandria database"}, "values": {"r²SCAN_gap_without_the_coupling_eV": 2.05, "r²SCAN_gap_with_the_coupling_eV": 2.01, "valence_top_at": "near k = (0.39, 0, 0.03)", "conduction_bottom_at": "near k = (1.04, 0, −0.44)", "valence_spin_splitting_meV": 0, "valence_spin_splitting_coefficient_α_eV_Å": 0, "conduction_spin_splitting_meV": 0, "conduction_spin_splitting_coefficient_α_eV_Å": 0}, "ground_state": {"method": "r²SCAN+rVV10", "program": "dft", "energy_above_hull_meV_per_atom": 30, "magnetic_order": "none"}, "notes_on_the_results": {"notes": ["Without the coupling, neither edge is a threefold level that lies clear of the other bands, so no split-off energy is given."]}, "run_times": {"this_property": ["r²SCAN single point (14 atoms, 30 k-points): 10 s on 4 vCPUs (Intel Xeon).", "r²SCAN single point (14 atoms, 144 k-points): 9 s on 16 vCPUs (Intel Xeon).", "r²SCAN single point with band energies (14 atoms, 30 k-points, bands at 77 k-points): 10 s on 16 vCPUs (Intel Xeon).", "r²SCAN single point with band energies, 2 runs (14 atoms, 30 k-points): 20 s (bands at 15 k-points) and 21 s (bands at 29 k-points) on 4 vCPUs (Intel Xeon).", "r²SCAN+SOC single point with band energies (14 atoms, 30 k-points, with a search for the band edges over many further k-points): 21 s on 16 vCPUs (Intel Xeon).", "Together these used 14 vCPU-minutes."]}}